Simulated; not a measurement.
{"material": "amorphous Ge₃₇Te₅₆Se₇", "nominal_atomic_percent": {"Ge": 37.0, "Se": 7.0, "Te": 56.0}, "how_its_cells_were_made": "A learned potential (a NEP) cooled 6 melts of about 100 atoms (starting temperature 1200 K) at 0.7 K/ps, under 0.3 GPa, and another, PET-MAD, annealed them. VASP, in r²SCAN+rVV10 without spin, then relaxed each glass's atoms and volume at 0 K. The melts were cooled under a load, which was chosen to bring six trial glasses near their measured densities. So fast a quench leaves more disorder than a real glass has, and the composition may really crystallise or unmix.", "cell": "Number 4 of 6. One cell's values scatter about the glass's.", "atoms_in_the_cell": {"Ge": 37, "Se": 7, "Te": 56}, "structure": {"method": "A learned potential's quench, last relaxed in r²SCAN+rVV10 by our DFT code.", "cubic_cell_side_angstrom": 14.679, "positions_angstrom": {"Ge": [[11.84, 3.97, 11.45], [10.87, 10.87, 7.47], [7.24, 9.1, 3.1], [0.23, 8.89, 0.78], [7.85, 0.9, 4.76], [8.02, 5.28, 10.97], [3.14, 3.2, 2.27], [6.87, 13.64, 11.07], [7.42, 12.74, 2.08], [0.92, 4.72, 6.44], [13.27, 1.47, 0.69], [10.03, 14.37, 12.92], [13.57, 12.99, 4.58], [0.59, 10.43, 12.06], [6.49, 6.67, 14.07], [6.58, 5.08, 3.29], [3.45, 6.85, 1.66], [7.63, 11.65, 5.49], [1.1, 4.02, 10.44], [4.05, 14.2, 3.48], [5.73, 7.97, 7.18], [12.47, 11.53, 13.34], [14.58, 12.33, 8.09], [3.53, 1.73, 11.85], [13.38, 6.73, 4.34], [7.27, 10.36, 13.86], [3.05, 5.67, 5.3], [10.39, 6.06, 11.38], [3.25, 10.55, 9.38], [2.89, 1.86, 5.79], [3.5, 8.38, 12.75], [4.69, 3.94, 8.59], [8.92, 2.76, 7.91], [11.92, 6.16, 7.85], [6.36, 14.12, 13.52], [14.29, 12.92, 2.16], [8.78, 6.28, 0.11]], "Se": [[1.98, 5.28, 2.98], [1.89, 1.41, 3.69], [5.69, 12.16, 0.09], [5.55, 8.71, 0.16], [13.31, 9.28, 12.92], [8.45, 9.46, 5.34], [6.32, 6.83, 11.68]], "Te": [[6.09, 1.28, 2.87], [13.69, 4.13, 4.79], [8.86, 1.03, 10.84], [3.7, 4.33, 11.37], [12.12, 11.82, 1.25], [0.82, 0.14, 0.77], [13.84, 4.0, 0.73], [6.67, 0.74, 7.08], [9.36, 13.4, 4.42], [10.63, 7.78, 9.43], [12.83, 0.63, 5.6], [5.11, 7.3, 4.36], [3.96, 10.07, 6.95], [5.24, 10.75, 11.14], [13.11, 10.34, 8.81], [9.15, 3.13, 5.24], [5.54, 11.58, 3.92], [9.34, 3.72, 14.68], [1.53, 2.65, 7.94], [7.44, 5.02, 8.41], [1.61, 8.71, 10.36], [8.91, 10.5, 1.43], [5.26, 4.79, 0.78], [1.9, 9.08, 3.08], [11.41, 1.24, 2.52], [2.66, 10.81, 13.57], [13.94, 5.6, 11.63], [11.86, 11.07, 4.92], [1.11, 12.36, 5.79], [7.26, 9.79, 9.43], [1.76, 3.07, 14.63], [12.4, 0.71, 12.94], [0.99, 1.48, 11.39], [10.37, 13.47, 8.34], [1.65, 6.87, 14.22], [11.54, 3.64, 8.62], [0.59, 8.17, 5.56], [2.03, 12.88, 9.57], [10.07, 11.84, 12.26], [14.58, 6.56, 8.05], [11.16, 4.05, 2.24], [4.28, 0.91, 14.21], [2.0, 11.82, 2.54], [12.83, 7.41, 1.92], [10.3, 7.79, 13.37], [7.34, 12.3, 8.08], [7.35, 3.03, 12.23], [8.51, 0.2, 0.28], [13.03, 14.56, 8.34], [4.78, 3.63, 5.51], [8.79, 6.74, 2.67], [14.25, 12.83, 11.92], [11.09, 7.09, 5.59], [4.87, 0.38, 10.08], [3.67, 6.44, 8.26], [4.17, 14.24, 6.24]]}}, "density": {"method": "The volume that VASP's r²SCAN+rVV10 gave after the learned potential's quench.", "known_error": "It was about 4% under the measured density in 32 chalcogenide glasses and films.", "g_per_cm3": 5.45}, "thermal_conductivity": {"method": "Calculated by the harmonic theory of Allen and Feldman, in r²SCAN+rVV10 without spin, by our plane-wave PAW DFT code. That relaxed the cell's atoms again at its volume, to 0.003 eV/Å, and found its force constants by perturbation theory, at 300 eV and Γ. They were interpolated to 4×4×4 wavevectors. The long-ranged forces of the Born charges are left out in this cell, where the filled and empty levels at that k-point, which may be a defect's, lie within 0.5 eV, and the levels there are smeared by 0.05 eV. A mode's diffusivity sums its couplings to the others by the heat flux, and we gave that sum's delta function a Gaussian's standard deviation of 0.31 meV, which is four spacings of the lower half of the modes. The modes have Bose–Einstein statistics, and the structure is frozen at every temperature. Anharmonicity, the long free paths of sound waves, any electrons' heat and a film's interfaces are left out.", "known_error": "It usually reads low, and it failed its check on changes. For about 35 chalcogenide glasses and films at room temperature, it gave a median of about 0.75 of the measured value, and 0.6 to 1.15 for eight in ten. Most bulk selenides read about 0.7, as did Ge₂Sb₂Te₅, the best-measured film, while one laboratory's films and two Te-rich glasses mostly read high. It followed the changes among bulk Ge–Ga–Se glasses, but among like tellurides it did worse than assuming none. Other temperatures are unchecked, and many such glasses soften or crystallise below 600 K.", "at_300_k_w_per_m_k": 0.147, "along_x_y_and_z_at_300_k_w_per_m_k": [0.149, 0.136, 0.156], "by_temperature_w_per_m_k": {"100 K": 0.137, "150 K": 0.143, "200 K": 0.145, "250 K": 0.146, "300 K": 0.147, "400 K": 0.147, "500 K": 0.148, "600 K": 0.148}}, "run_times": ["r²SCAN+rVV10 relaxation, perturbation theory and Allen–Feldman sums in our DFT code (100 atoms): 1,007 s on 16 vCPUs (AMD EPYC)."]}